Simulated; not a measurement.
{"series": "dissociative adsorption, as the site's atoms change (reaction: SiH₂Cl₂(g) → SiH₂Cl* + Cl*; crystal: Si; face: (110); cover of the other sites: H; site: two bonded surface atoms)", "what_changes": "the site's atoms", "about": "These values are gathered from the members' own records, and the series may have further members that aren't given here. A pair of members is compared in the methods that have both. The methods disagree on it if two put it in opposite orders, each by more than any stated margin, and it's otherwise too close to tell if one is within that margin. Signs are counted likewise. A percentage is null where the mean size is within the margin. Agreement between methods doesn't show that they're right.", "quantities": [{"quantity": "the barrier from the lowest earlier minimum on the surface to the saddle, in eV", "methods_and_checks": ["Plane-wave PAW DFT on slabs in the DFT code, with no zero-point terms. A learned potential proposed the structures, r²SCAN+rVV10 converged them, and any other method is a single point on those. This sort of step missed our check against measurements. Against 3 measured activation energies of hydrides' and HCl's sticking on Si(001) and Ge(001), with zero-point terms added and the lowest of our mechanisms for each, r²SCAN+rVV10 was off by 0.33 eV on average (98% of their mean size), and too low in each. On the same structures the error was 0.26 eV (77%) in HSE06-D3(BJ), 0.21 eV (62%) in rev-vdW-DF2, 0.19 eV (57%) in RPBE. An apparent activation energy of sticking is only a rough measure of the saddle's energy from the gas. RPBE has no dispersion term, so can put a state that dispersion binds, as it does a large adsorbed molecule, far too high. The methods' agreement is therefore also counted without it. A value “on a cluster” is a hybrid's on the slab, corrected to the named method on a cluster that is cut from it, and so isn't independent of that hybrid's."], "members": [{"member": "at two bonded surface atoms (bare Ge and bare Ge)", "r²SCAN+rVV10": 0.37, "CCSD(T) on a cluster": 0.46, "HSE06-D3(BJ)": 0.38, "rev-vdW-DF2": 0.45, "RPBE": 0.54, "ωB97M-V on a cluster": 0.47}, {"member": "at two bonded surface atoms (bare Si and bare Ge)", "r²SCAN+rVV10": 0.15, "CCSD(T) on a cluster": 0.24, "HSE06-D3(BJ)": 0.17, "rev-vdW-DF2": 0.22, "RPBE": 0.27, "ωB97M-V on a cluster": 0.23}, {"member": "at two bonded surface atoms (bare Si and bare Si)", "r²SCAN+rVV10": 0.05, "CCSD(T) on a cluster": 0.11, "HSE06-D3(BJ)": 0.03, "rev-vdW-DF2": 0.09, "RPBE": 0.11, "ωB97M-V on a cluster": 0.1}], "agreement": {"margin": 0.03, "all methods but CCSD(T) on a cluster and RPBE and ωB97M-V on a cluster": {"on_each_member's_sign": {"agree": 2, "disagree": 0, "too_close_to_tell": 1}, "on_each_pair's_order": {"agree": 3, "disagree": 0}}, "all methods": {"on_each_member's_sign": {"agree": 2, "disagree": 0, "too_close_to_tell": 1}, "on_each_pair's_order": {"agree": 3, "disagree": 0}}, "HSE06-D3(BJ) against r²SCAN+rVV10": {"on_each_member's_sign": {"agree": 2, "disagree": 0, "too_close_to_tell": 1}, "on_each_pair's_order": {"agree": 3, "disagree": 0}, "mean_difference": 0.00333, "mean_absolute_difference_as_percent_of_the_mean_size": 8.8, "mean_absolute_difference_in_changes_between_members_as_percent_of_their_mean_size": 12.5}, "rev-vdW-DF2 against r²SCAN+rVV10": {"on_each_member's_sign": {"agree": 3, "disagree": 0}, "on_each_pair's_order": {"agree": 3, "disagree": 0}, "mean_difference": 0.0633, "mean_absolute_difference_as_percent_of_the_mean_size": 33.3, "mean_absolute_difference_in_changes_between_members_as_percent_of_their_mean_size": 12.5}, "CCSD(T) on a cluster against r²SCAN+rVV10": {"on_each_member's_sign": {"agree": 3, "disagree": 0}, "on_each_pair's_order": {"agree": 3, "disagree": 0}, "mean_difference": 0.08, "mean_absolute_difference_as_percent_of_the_mean_size": 42.1, "mean_absolute_difference_in_changes_between_members_as_percent_of_their_mean_size": 9.4}, "RPBE against r²SCAN+rVV10": {"on_each_member's_sign": {"agree": 3, "disagree": 0}, "on_each_pair's_order": {"agree": 3, "disagree": 0}, "mean_difference": 0.117, "mean_absolute_difference_as_percent_of_the_mean_size": 61.4, "mean_absolute_difference_in_changes_between_members_as_percent_of_their_mean_size": 34.4}, "ωB97M-V on a cluster against r²SCAN+rVV10": {"on_each_member's_sign": {"agree": 3, "disagree": 0}, "on_each_pair's_order": {"agree": 3, "disagree": 0}, "mean_difference": 0.0767, "mean_absolute_difference_as_percent_of_the_mean_size": 40.4, "mean_absolute_difference_in_changes_between_members_as_percent_of_their_mean_size": 15.6}}}, {"quantity": "the largest rise on the whole way from the reactants to the products, any desorption included, in eV", "methods_and_checks": ["Plane-wave PAW DFT on slabs in the DFT code, with no zero-point terms. A learned potential proposed the structures, r²SCAN+rVV10 converged them, and any other method is a single point on those. This sort of step missed our check against measurements. Against 3 measured activation energies of hydrides' and HCl's sticking on Si(001) and Ge(001), with zero-point terms added and the lowest of our mechanisms for each, r²SCAN+rVV10 was off by 0.33 eV on average (98% of their mean size), and too low in each. On the same structures the error was 0.26 eV (77%) in HSE06-D3(BJ), 0.21 eV (62%) in rev-vdW-DF2, 0.19 eV (57%) in RPBE. An apparent activation energy of sticking is only a rough measure of the saddle's energy from the gas. RPBE has no dispersion term, so can put a state that dispersion binds, as it does a large adsorbed molecule, far too high. The methods' agreement is therefore also counted without it. A value “on a cluster” is a hybrid's on the slab, corrected to the named method on a cluster that is cut from it, and so isn't independent of that hybrid's."], "members": [{"member": "at two bonded surface atoms (bare Ge and bare Ge)", "r²SCAN+rVV10": 0.37, "CCSD(T) on a cluster": 0.46, "HSE06-D3(BJ)": 0.38, "rev-vdW-DF2": 0.45, "RPBE": 0.76, "ωB97M-V on a cluster": 0.47}, {"member": "at two bonded surface atoms (bare Si and bare Ge)", "r²SCAN+rVV10": 0.15, "CCSD(T) on a cluster": 0.24, "HSE06-D3(BJ)": 0.17, "rev-vdW-DF2": 0.22, "RPBE": 0.54, "ωB97M-V on a cluster": 0.23}, {"member": "at two bonded surface atoms (bare Si and bare Si)", "r²SCAN+rVV10": 0.05, "CCSD(T) on a cluster": 0.11, "HSE06-D3(BJ)": 0.03, "rev-vdW-DF2": 0.09, "RPBE": 0.33, "ωB97M-V on a cluster": 0.1}], "agreement": {"margin": 0.03, "all methods but CCSD(T) on a cluster and RPBE and ωB97M-V on a cluster": {"on_each_member's_sign": {"agree": 2, "disagree": 0, "too_close_to_tell": 1}, "on_each_pair's_order": {"agree": 3, "disagree": 0}}, "all methods": {"on_each_member's_sign": {"agree": 2, "disagree": 0, "too_close_to_tell": 1}, "on_each_pair's_order": {"agree": 3, "disagree": 0}}, "HSE06-D3(BJ) against r²SCAN+rVV10": {"on_each_member's_sign": {"agree": 2, "disagree": 0, "too_close_to_tell": 1}, "on_each_pair's_order": {"agree": 3, "disagree": 0}, "mean_difference": 0.00333, "mean_absolute_difference_as_percent_of_the_mean_size": 8.8, "mean_absolute_difference_in_changes_between_members_as_percent_of_their_mean_size": 12.5}, "rev-vdW-DF2 against r²SCAN+rVV10": {"on_each_member's_sign": {"agree": 3, "disagree": 0}, "on_each_pair's_order": {"agree": 3, "disagree": 0}, "mean_difference": 0.0633, "mean_absolute_difference_as_percent_of_the_mean_size": 33.3, "mean_absolute_difference_in_changes_between_members_as_percent_of_their_mean_size": 12.5}, "CCSD(T) on a cluster against r²SCAN+rVV10": {"on_each_member's_sign": {"agree": 3, "disagree": 0}, "on_each_pair's_order": {"agree": 3, "disagree": 0}, "mean_difference": 0.08, "mean_absolute_difference_as_percent_of_the_mean_size": 42.1, "mean_absolute_difference_in_changes_between_members_as_percent_of_their_mean_size": 9.4}, "RPBE against r²SCAN+rVV10": {"on_each_member's_sign": {"agree": 3, "disagree": 0}, "on_each_pair's_order": {"agree": 3, "disagree": 0}, "mean_difference": 0.353, "mean_absolute_difference_as_percent_of_the_mean_size": 186.0, "mean_absolute_difference_in_changes_between_members_as_percent_of_their_mean_size": 34.4}, "ωB97M-V on a cluster against r²SCAN+rVV10": {"on_each_member's_sign": {"agree": 3, "disagree": 0}, "on_each_pair's_order": {"agree": 3, "disagree": 0}, "mean_difference": 0.0767, "mean_absolute_difference_as_percent_of_the_mean_size": 40.4, "mean_absolute_difference_in_changes_between_members_as_percent_of_their_mean_size": 15.6}}}, {"quantity": "the saddle's energy from the gas, in eV", "methods_and_checks": ["Plane-wave PAW DFT on slabs in the DFT code, with no zero-point terms. A learned potential proposed the structures, r²SCAN+rVV10 converged them, and any other method is a single point on those. This sort of step missed our check against measurements. Against 3 measured activation energies of hydrides' and HCl's sticking on Si(001) and Ge(001), with zero-point terms added and the lowest of our mechanisms for each, r²SCAN+rVV10 was off by 0.33 eV on average (98% of their mean size), and too low in each. On the same structures the error was 0.26 eV (77%) in HSE06-D3(BJ), 0.21 eV (62%) in rev-vdW-DF2, 0.19 eV (57%) in RPBE. An apparent activation energy of sticking is only a rough measure of the saddle's energy from the gas. RPBE has no dispersion term, so can put a state that dispersion binds, as it does a large adsorbed molecule, far too high. The methods' agreement is therefore also counted without it. A value “on a cluster” is a hybrid's on the slab, corrected to the named method on a cluster that is cut from it, and so isn't independent of that hybrid's."], "members": [{"member": "at two bonded surface atoms (bare Ge and bare Ge)", "r²SCAN+rVV10": -0.01, "CCSD(T) on a cluster": 0.04, "HSE06-D3(BJ)": -0.12, "rev-vdW-DF2": 0.1, "RPBE": 0.76, "ωB97M-V on a cluster": -0.01}, {"member": "at two bonded surface atoms (bare Si and bare Ge)", "r²SCAN+rVV10": -0.22, "CCSD(T) on a cluster": -0.17, "HSE06-D3(BJ)": -0.34, "rev-vdW-DF2": -0.13, "RPBE": 0.54, "ωB97M-V on a cluster": -0.26}, {"member": "at two bonded surface atoms (bare Si and bare Si)", "r²SCAN+rVV10": -0.34, "CCSD(T) on a cluster": -0.28, "HSE06-D3(BJ)": -0.5, "rev-vdW-DF2": -0.3, "RPBE": 0.33, "ωB97M-V on a cluster": -0.4}], "agreement": {"margin": 0.03, "all methods but CCSD(T) on a cluster and RPBE and ωB97M-V on a cluster": {"on_each_member's_sign": {"agree": 2, "disagree": 1}, "on_each_pair's_order": {"agree": 3, "disagree": 0}}, "all methods": {"on_each_member's_sign": {"agree": 0, "disagree": 3}, "on_each_pair's_order": {"agree": 3, "disagree": 0}}, "HSE06-D3(BJ) against r²SCAN+rVV10": {"on_each_member's_sign": {"agree": 2, "disagree": 0, "too_close_to_tell": 1}, "on_each_pair's_order": {"agree": 3, "disagree": 0}, "mean_difference": -0.13, "mean_absolute_difference_as_percent_of_the_mean_size": 68.4, "mean_absolute_difference_in_changes_between_members_as_percent_of_their_mean_size": 15.2}, "rev-vdW-DF2 against r²SCAN+rVV10": {"on_each_member's_sign": {"agree": 2, "disagree": 0, "too_close_to_tell": 1}, "on_each_pair's_order": {"agree": 3, "disagree": 0}, "mean_difference": 0.08, "mean_absolute_difference_as_percent_of_the_mean_size": 42.1, "mean_absolute_difference_in_changes_between_members_as_percent_of_their_mean_size": 21.2}, "CCSD(T) on a cluster against r²SCAN+rVV10": {"on_each_member's_sign": {"agree": 2, "disagree": 0, "too_close_to_tell": 1}, "on_each_pair's_order": {"agree": 3, "disagree": 0}, "mean_difference": 0.0533, "mean_absolute_difference_as_percent_of_the_mean_size": 28.1, "mean_absolute_difference_in_changes_between_members_as_percent_of_their_mean_size": 3.0}, "RPBE against r²SCAN+rVV10": {"on_each_member's_sign": {"agree": 0, "disagree": 2, "too_close_to_tell": 1}, "on_each_pair's_order": {"agree": 3, "disagree": 0}, "mean_difference": 0.733, "mean_absolute_difference_as_percent_of_the_mean_size": 386.0, "mean_absolute_difference_in_changes_between_members_as_percent_of_their_mean_size": 30.3}, "ωB97M-V on a cluster against r²SCAN+rVV10": {"on_each_member's_sign": {"agree": 2, "disagree": 0, "too_close_to_tell": 1}, "on_each_pair's_order": {"agree": 3, "disagree": 0}, "mean_difference": -0.0333, "mean_absolute_difference_as_percent_of_the_mean_size": 17.5, "mean_absolute_difference_in_changes_between_members_as_percent_of_their_mean_size": 18.2}}}, {"quantity": "the adsorption energy, in eV", "methods_and_checks": ["Plane-wave PAW DFT on slabs in the DFT code, with no zero-point terms. A learned potential proposed the structures, r²SCAN+rVV10 converged them, and any other method is a single point on those. This sort of step missed our check against measurements. Against 3 measured activation energies of hydrides' and HCl's sticking on Si(001) and Ge(001), with zero-point terms added and the lowest of our mechanisms for each, r²SCAN+rVV10 was off by 0.33 eV on average (98% of their mean size), and too low in each. On the same structures the error was 0.26 eV (77%) in HSE06-D3(BJ), 0.21 eV (62%) in rev-vdW-DF2, 0.19 eV (57%) in RPBE. An apparent activation energy of sticking is only a rough measure of the saddle's energy from the gas. RPBE has no dispersion term, so can put a state that dispersion binds, as it does a large adsorbed molecule, far too high. The methods' agreement is therefore also counted without it. A value “on a cluster” is a hybrid's on the slab, corrected to the named method on a cluster that is cut from it, and so isn't independent of that hybrid's."], "members": [{"member": "at two bonded surface atoms (bare Ge and bare Ge)", "r²SCAN+rVV10": -0.37, "CCSD(T) on a cluster": -0.42, "HSE06-D3(BJ)": -0.5, "rev-vdW-DF2": -0.35, "RPBE": 0.22, "ωB97M-V on a cluster": -0.48}, {"member": "at two bonded surface atoms (bare Si and bare Ge)", "r²SCAN+rVV10": -0.37, "CCSD(T) on a cluster": -0.41, "HSE06-D3(BJ)": -0.51, "rev-vdW-DF2": -0.35, "RPBE": 0.26, "ωB97M-V on a cluster": -0.49}, {"member": "at two bonded surface atoms (bare Si and bare Si)", "r²SCAN+rVV10": -0.39, "CCSD(T) on a cluster": -0.39, "HSE06-D3(BJ)": -0.52, "rev-vdW-DF2": -0.39, "RPBE": 0.22, "ωB97M-V on a cluster": -0.5}], "agreement": {"margin": 0.03, "all methods but CCSD(T) on a cluster and RPBE and ωB97M-V on a cluster": {"on_each_member's_sign": {"agree": 3, "disagree": 0}, "on_each_pair's_order": {"agree": 0, "disagree": 0, "too_close_to_tell": 3}}, "all methods": {"on_each_member's_sign": {"agree": 0, "disagree": 3}, "on_each_pair's_order": {"agree": 0, "disagree": 0, "too_close_to_tell": 3}}, "HSE06-D3(BJ) against r²SCAN+rVV10": {"on_each_member's_sign": {"agree": 3, "disagree": 0}, "on_each_pair's_order": {"agree": 0, "disagree": 0, "too_close_to_tell": 3}, "mean_difference": -0.133, "mean_absolute_difference_as_percent_of_the_mean_size": 35.4, "mean_absolute_difference_in_changes_between_members_as_percent_of_their_mean_size": null}, "rev-vdW-DF2 against r²SCAN+rVV10": {"on_each_member's_sign": {"agree": 3, "disagree": 0}, "on_each_pair's_order": {"agree": 0, "disagree": 0, "too_close_to_tell": 3}, "mean_difference": 0.0133, "mean_absolute_difference_as_percent_of_the_mean_size": 3.5, "mean_absolute_difference_in_changes_between_members_as_percent_of_their_mean_size": null}, "CCSD(T) on a cluster against r²SCAN+rVV10": {"on_each_member's_sign": {"agree": 3, "disagree": 0}, "on_each_pair's_order": {"agree": 0, "disagree": 0, "too_close_to_tell": 3}, "mean_difference": -0.03, "mean_absolute_difference_as_percent_of_the_mean_size": 8.0, "mean_absolute_difference_in_changes_between_members_as_percent_of_their_mean_size": null}, "RPBE against r²SCAN+rVV10": {"on_each_member's_sign": {"agree": 0, "disagree": 3}, "on_each_pair's_order": {"agree": 0, "disagree": 0, "too_close_to_tell": 3}, "mean_difference": 0.61, "mean_absolute_difference_as_percent_of_the_mean_size": 161.9, "mean_absolute_difference_in_changes_between_members_as_percent_of_their_mean_size": null}, "ωB97M-V on a cluster against r²SCAN+rVV10": {"on_each_member's_sign": {"agree": 3, "disagree": 0}, "on_each_pair's_order": {"agree": 0, "disagree": 0, "too_close_to_tell": 3}, "mean_difference": -0.113, "mean_absolute_difference_as_percent_of_the_mean_size": 30.1, "mean_absolute_difference_in_changes_between_members_as_percent_of_their_mean_size": null}}}, {"quantity": "the reaction energy, in eV", "methods_and_checks": ["Plane-wave PAW DFT on slabs in the DFT code, with no zero-point terms. A learned potential proposed the structures, r²SCAN+rVV10 converged them, and any other method is a single point on those. This sort of step missed our check against measurements. Against 3 measured activation energies of hydrides' and HCl's sticking on Si(001) and Ge(001), with zero-point terms added and the lowest of our mechanisms for each, r²SCAN+rVV10 was off by 0.33 eV on average (98% of their mean size), and too low in each. On the same structures the error was 0.26 eV (77%) in HSE06-D3(BJ), 0.21 eV (62%) in rev-vdW-DF2, 0.19 eV (57%) in RPBE. An apparent activation energy of sticking is only a rough measure of the saddle's energy from the gas. RPBE has no dispersion term, so can put a state that dispersion binds, as it does a large adsorbed molecule, far too high. The methods' agreement is therefore also counted without it. A value “on a cluster” is a hybrid's on the slab, corrected to the named method on a cluster that is cut from it, and so isn't independent of that hybrid's."], "members": [{"member": "at two bonded surface atoms (bare Ge and bare Ge)", "r²SCAN+rVV10": -1.63, "CCSD(T) on a cluster": -1.76, "HSE06-D3(BJ)": -1.83, "rev-vdW-DF2": -1.38, "RPBE": -0.59, "ωB97M-V on a cluster": -1.76}, {"member": "at two bonded surface atoms (bare Si and bare Ge)", "r²SCAN+rVV10": -2.12, "HSE06-D3(BJ)": -2.3, "rev-vdW-DF2": -1.87, "RPBE": -1.07}, {"member": "at two bonded surface atoms (bare Si and bare Si)", "r²SCAN+rVV10": -2.4, "HSE06-D3(BJ)": -2.57, "rev-vdW-DF2": -2.22, "RPBE": -1.44}], "agreement": {"margin": 0.03, "all methods but CCSD(T) on a cluster and RPBE and ωB97M-V on a cluster": {"on_each_member's_sign": {"agree": 3, "disagree": 0}, "on_each_pair's_order": {"agree": 3, "disagree": 0}}, "all methods": {"on_each_member's_sign": {"agree": 3, "disagree": 0}, "on_each_pair's_order": {"agree": 3, "disagree": 0}}, "HSE06-D3(BJ) against r²SCAN+rVV10": {"on_each_member's_sign": {"agree": 3, "disagree": 0}, "on_each_pair's_order": {"agree": 3, "disagree": 0}, "mean_difference": -0.183, "mean_absolute_difference_as_percent_of_the_mean_size": 8.9, "mean_absolute_difference_in_changes_between_members_as_percent_of_their_mean_size": 3.9}, "rev-vdW-DF2 against r²SCAN+rVV10": {"on_each_member's_sign": {"agree": 3, "disagree": 0}, "on_each_pair's_order": {"agree": 3, "disagree": 0}, "mean_difference": 0.227, "mean_absolute_difference_as_percent_of_the_mean_size": 11.1, "mean_absolute_difference_in_changes_between_members_as_percent_of_their_mean_size": 9.1}, "RPBE against r²SCAN+rVV10": {"on_each_member's_sign": {"agree": 3, "disagree": 0}, "on_each_pair's_order": {"agree": 3, "disagree": 0}, "mean_difference": 1.02, "mean_absolute_difference_as_percent_of_the_mean_size": 49.6, "mean_absolute_difference_in_changes_between_members_as_percent_of_their_mean_size": 11.7}}}]}